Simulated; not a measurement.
{"film": "amorphous In–Ga–Zn oxide (In:Ga:Zn = 5:1:3)", "defect": "one H in an oxygen vacancy", "series": "Single H atoms in oxygen vacancies in amorphous In–Ga–Zn oxide (In:Ga:Zn = 5:1:3), from site to site", "method": "Plane-wave PAW DFT in our DFT code, at the one k-point (¼, ¼, ¼) and at the film's own fixed lattice. r²SCAN found the structures, with the middle of a smooth cutoff at 330 eV in the searches and then at 540 eV. HSE06, DD-PBE0 and HISS are single points at those structures, at 510 eV. DD-PBE0 has 1/ε∞ = 0.255 of exact exchange, by the film's calculated ε∞, and HISS is a double range-separated hybrid. An even number of electrons was relaxed without spin, and then tested for a lower magnetic state in r²SCAN, but in the hybrids only at saddles with a narrow gap. \"HSE06, relaxed\" is no single point, but has each structure converged again in HSE06. At each charge DFT relaxed starting structures about the site, and for a full shell that stayed there a learned potential proposed more. The lowest form at the site was taken, which needn't be the lowest in the cell. Where hops were searched, it then settled, step by step, into any lower minimum that it reaches with its electrons kept, either over less than 0.2 eV or, if that minimum is no hop away, by a way no higher than its lowest hop. Values are for the settled form unless they say otherwise. Only forms with the H on metal were searched, and a hydroxyl beside trapped electrons may lie lower. Further electrons count as the defect's if a metal within 4.2 Å of the H has a good share of them, so their trap may be a new bond beside it. Some starts at −1 moved metals or an O by 1 to 3 Å to make room for one, and how fast such a form arises is unknown. The learned potential followed up only the first round of those starts, and only where that gave a new or lower form. A formation energy has the Fermi level at the conduction edge, counts O from ½O₂ and H from ½H₂ at rest, and has Kumagai and Oba's correction for a charge's images. A level (q/q′) is the Fermi level at which those charges tie. Levels are counted from the same method's conduction edge in the perfect cell, with its atoms at rest, so a negative one is in the gap and a positive one in the band. That edge is at Γ, from a 2×2×2 mesh. Electrons that spread over more than a quarter of the atoms are the band's, and give no value. Atoms' shares and charges, lengths and harmonic wavenumbers are r²SCAN's. A free energy adds the ideal gas and three modes for each atom that comes or goes, and no other change in the film's vibrations or edges. To see whether the glass itself had relaxed, each full shell's form was undone, with any missing O put back in the best of up to 25 holes. A form one hop away wasn't, and may include such a gain. It's the end of one of the lowest few hops, and others may end lower. In, Ga and Zn count as bonded to O within 2.65, 2.35 and 2.5 Å, and to H within 2.45, 2.2 and 2.25. A bond to O is broken or made if it passes that by 0.15 Å on both sides. Coordinates are in Å from the O, the vacant site, the H or the middle of two H.", "film's_making": "The film is modelled by 6 cubic, periodic and stoichiometric cells of 168 atoms, with no surface and no hydrogen of their own. A learned potential cooled each from a melt, at 10 K/ps from 1,900 to 700 K, at no pressure. 2 more of this film's cells were dropped for beginning to crystallise. r²SCAN relaxed the cells to zero pressure, though a cube keeps a shear stress of about 1 GPa, and aged them: it put a vacancy (neutral, and +2) or a proton at each O, or a hydride beside each metal atom, relaxed, undid that and relaxed again, and kept any form that was over 0.04 eV lower with no O–O or metal–metal bond. A wider search can still find lower ones. A sputtered or ALD film isn't made so, and its structure may differ.", "known_errors": "At 34 sites r²SCAN's search was repeated with twice the effort and another seed. Of their 60 forms, 49 kept their energy within 0.05 eV. Seven came out lower, by up to 0.4 eV (about 30% of r²SCAN's gap), and four higher, by up to 0.75. Forms in five compositions were relaxed again in cells eight times as large, in r²SCAN at the lower cutoff and with no new search. Some bare vacancies then gave their electrons to the band, and fell by 0.4 to 1.5 eV (30% of r²SCAN's gap or more), so the small cell can hold forms that a film wouldn't. They were all three neutral ones whose filled level lay within 0.3 eV of the conduction edge, three of 13 from there to 0.7, and seven of nine at +1 within 0.6, but none of 13 deeper forms. With electrons kept at the defect, 39 levels moved by 0.05 eV (root mean square; 4% of that gap), and 81 formation energies by 0.06, but 20 others, in which more than five atoms move over 0.5 Å, by 0.18 (15%). At the same structures, 16 r²SCAN levels differed in VASP by 0.04 eV, and 40 formation energies by 0.07 (root mean squares; 3 and 5% of the gap). From each method's conduction edge, 29 levels lay on average 0.57 eV higher in r²SCAN than in the RPA with G₀W₀'s edge, and 0.40 higher in HSE06 (19 and 14% of G₀W₀'s gap). DD-PBE0's and HISS's differed from the RPA's by 2 and 5% of it (root mean squares), though their gaps are 17% wider. Those tests were made before starts that rearrange the film were added at −1. With about twice the starts, that form's energy then stayed within 0.05 eV at 11 of 16 sites, fell at two, by up to 0.7 eV (about half of r²SCAN's gap), and rose at three, by up to 0.5. In cells eight times as large, 20 forms with two electrons trapped beside one H were relaxed again too. Five of the nine whose filled level lay over r²SCAN's conduction edge or within 0.3 eV of it gave them to the band, but none of 11 deeper ones. With their electrons kept, their levels moved by 0.05 eV (root mean square; 3% of r²SCAN's gap). ", "lab_check": "We found no measured thermodynamic level or formation energy of this defect in an amorphous film, so those and their trends with composition are unchecked. In crystalline ZnO, r²SCAN makes H on an O site a shallow donor, as is observed. Five of hydrogen's harmonic wavenumbers in crystalline ZnO and In₂O₃ were 5.3% from measured ones in r²SCAN (root mean square, with the stretches' anharmonicity taken out), which just misses our bar of 5%. This defect's two were 8% low and 5% high. HSE06's gap of amorphous InGaZnO₄ is 21% under measured ones, and DD-PBE0's and HISS's are 8 to 9% over.", "cell": {"atoms": "In40 Ga8 Zn24 O96", "side_Å": 12.96, "film's_density_g/cm³": 6.31}, "site": "cell 3, site 114 (In3Zn), an O that was chosen at random, apart from its cell's others", "that_O_in_the_perfect_film": {"its_metals_(and_how_many_O_each_has)": "Zn at 2.06 Å (5 O), In at 2.09 Å (5 O), In at 2.12 Å (6 O), In at 2.46 Å (5 O)", "Bader_charge_e": -1.29, "electron's_potential_energy_over_the_mean_at_O_eV": 0.09, "atoms_within_3.5_Å_xyz": "O 0.00 0.00 0.00; Zn -1.13 -1.64 0.53; In -0.18 2.07 -0.24; In 1.88 -0.99 0.06; In -0.71 -0.41 -2.32; O -2.21 -1.19 -1.16; O 0.57 -2.73 0.49; O 1.11 -1.41 -2.21; O -0.18 1.59 -2.50; O -2.27 2.13 0.24; O 2.90 0.62 -1.24; O -0.20 2.13 2.49; O 1.62 2.95 0.22; O -1.22 -1.92 2.62"}, "cell's_gap_eV": {"r²SCAN": 0.97, "HSE06": 2.04, "DD-PBE0": 2.78, "HISS": 2.94, "HSE06, relaxed": 2.08}, "calculated_static_permittivity_in_the_correction": 14.3, "charges": [{"charge": "+1", "starting_structures": "28", "hydrogen_is": "H on metal", "hydrogen": [{"nearest_O_Å": 2.523, "its_metals": "In at 1.86 Å (5 O), In at 1.96 Å (4 O)", "Bader_charge_e": -0.42}], "from_the_chosen_site_Å": 0.85, "film's_change": {"furthest_move": "O by 1.20 Å", "move_over_0.5_Å": "1 O", "bonds_broken": "1 Ga–O", "bonds_made": "1 In–O"}, "atoms_within_3.5_Å_xyz": "H 0.00 0.00 0.00; In 1.28 -1.33 -0.26; In -0.88 1.63 -0.65; O -2.19 -0.77 -0.98; O 0.89 2.62 -0.18; Zn -1.79 -2.17 0.20; O 2.30 0.27 -1.64; O -0.90 1.73 2.13; O -0.07 -3.05 0.15; O 1.89 -1.67 1.77; O 0.37 -1.72 -2.54; O -0.79 1.21 -2.84; In -1.44 -0.75 -2.88; In 0.95 2.67 1.95; O -2.94 1.83 -0.09", "H's_wavenumbers_cm⁻¹": [1444, 743, 666], "formation_energy_eV": {"r²SCAN": 2.53, "HSE06": 2.51, "DD-PBE0": 2.84, "HISS": 3.03, "HSE06, relaxed": 2.56}, "of_which_the_images'_correction_in_r²SCAN_eV": 0.07, "to_add_for_a_free_energy_eV": {"for its O, against 0.2 bar of O₂": {"100 °C": -0.38}, "for its H, against 0.05 bar of H₂": {"100 °C": 0.29}, "note": "Those two gases can't be in equilibrium together. In H₂, water sets a far lower potential for O, which wasn't calculated."}}, {"charge": "0", "starting_structures": "11, of which 10 gave electrons to the conduction band", "hydrogen_is": "H on metal", "hydrogen": [{"nearest_O_Å": 2.526, "its_metals": "In at 1.86 Å (5 O), In at 2.01 Å (5 O)", "Bader_charge_e": -0.44}], "trapped_electrons": {"of_the_highest_filled_level": "In with 3 O has 33% (and gains 0.52 e)"}, "from_the_chosen_site_Å": 0.83, "film's_change": {"furthest_move": "O by 1.19 Å", "move_over_0.5_Å": "4 O and 1 In", "bonds_broken": "1 In–O, 1 Ga–O and 1 Zn–O", "bonds_made": "2 In–O and 2 Zn–O"}, "trapped_electrons'_Kohn–Sham_level_eV": {"r²SCAN": -0.01, "HSE06": -0.49, "DD-PBE0": -1.17, "HISS": -1.01, "HSE06, relaxed": -0.54}, "formation_energy_eV": {"r²SCAN": 4.18, "HSE06": 4.15, "DD-PBE0": 4.17, "HISS": 4.55, "HSE06, relaxed": 4.15}}, {"charge": "−1", "starting_structures": "119, of which 84 gave electrons to the conduction band, 3 went to another place or bonding and 1 trapped their charge elsewhere in the film", "hydrogen_is": "H on metal", "hydrogen": [{"nearest_O_Å": 2.504, "its_metals": "In at 1.82 Å (4 O), In at 2.04 Å (5 O)", "Bader_charge_e": -0.44}], "trapped_electrons": {"of_the_highest_filled_level": "In with 3 O has 32% (and gains 0.91 e)"}, "from_the_chosen_site_Å": 0.83, "film's_change": {"furthest_move": "O by 1.41 Å", "move_over_0.5_Å": "4 O and 1 Zn", "bonds_broken": "2 In–O, 1 Ga–O and 1 Zn–O", "bonds_made": "2 In–O and 2 Zn–O"}, "atoms_within_3.5_Å_xyz": "H 0.00 0.00 0.00; In 1.32 -1.23 -0.29; In -1.00 1.58 -0.81; O -2.19 -0.60 -1.06; O 0.78 2.54 -0.27; Zn -1.83 -2.06 0.11; O 2.46 0.29 -1.54; O -0.13 -2.98 0.19; O -0.98 1.90 2.11; O 2.09 -1.61 1.60; In -1.19 -1.00 -2.95; O -1.05 1.18 -2.98; In 0.90 2.68 1.86", "H's_wavenumbers_cm⁻¹": [1487, 735, 636], "trapped_electrons'_Kohn–Sham_level_eV": {"r²SCAN": 0.13, "HSE06": -0.32, "DD-PBE0": -0.99, "HISS": -0.72, "HSE06, relaxed": -0.47}, "formation_energy_eV": {"r²SCAN": 4.61, "HSE06": 4.39, "DD-PBE0": 4.09, "HISS": 4.51, "HSE06, relaxed": 4.34}, "of_which_the_images'_correction_in_r²SCAN_eV": 0.1, "to_add_for_a_free_energy_eV": {"for its O, against 0.2 bar of O₂": {"100 °C": -0.38}, "for its H, against 0.05 bar of H₂": {"100 °C": 0.29}, "note": "Those two gases can't be in equilibrium together. In H₂, water sets a far lower potential for O, which wasn't calculated."}}], "level_(+1/−1)_from_the_conduction_edge_eV": {"r²SCAN": 1.04, "HSE06": 0.94, "DD-PBE0": 0.63, "HISS": 0.74, "HSE06, relaxed": 0.89}, "stable_charge_at_the_conduction_edge,_before_any_hop": {"r²SCAN": "+1", "HSE06": "+1", "DD-PBE0": "+1", "HISS": "+1", "HSE06, relaxed": "+1"}, "those_methods_agree_on_it": true, "formation_energy_of_this_site's_vacancy_with_no_H,_before_any_settling_elsewhere,_by_charge_eV": {"0": {"r²SCAN": 3.31, "HSE06": 3.08, "DD-PBE0": 3.11, "HISS": 3.48, "HSE06, relaxed": 3.08}}, "energy_of_filling_it_from_H₂,_for_each_H,_with_electrons_at_the_conduction_edge_eV": {"from charge 0 to +1": {"r²SCAN": -0.79, "HSE06": -0.57, "DD-PBE0": -0.27, "HISS": -0.44, "HSE06, relaxed": -0.52}}, "notes": ["At charge 0, in r²SCAN, HSE06 and relaxed HSE06, the highest filled level lies over the conduction edge or within 0.6 eV of it, so in a larger cell the band may take its electrons.", "At charge −1, in r²SCAN, the highest filled level lies over the conduction edge or within 0.3 eV of it, so in a larger cell the band may take its electrons."], "note_on_the_runs": "A run of rough relaxations has up to four, with the time of all and the steps of the longest.", "run_times": ["rough r²SCAN relaxations of a search, in our DFT code, 14 runs (168 atoms): 73 to 423 s each on 8 vCPUs (AMD EPYC).", "relaxations with a learned potential, and not DFT, 2 runs (168 atoms): 8 s each on one shared H100.", "rough r²SCAN relaxations of a search, in our DFT code, 61 runs (168 atoms): 87 to 2,449 s each on 4 vCPUs (AMD EPYC, AMD EPYC 9755, Intel Xeon).", "r²SCAN relaxation and single point, in our DFT code, 5 runs (168 atoms): 155 to 622 s each on 8 vCPUs (AMD EPYC, AMD EPYC 9755).", "single points in HSE06, DD-PBE0, HISS, with the search for lower states, in our DFT code, 3 runs (168 atoms): 41 to 76 s each on one H100.", "HSE06 relaxation and single point, in our DFT code, 3 runs (168 atoms): 27 to 60 s each on one H100.", "single points in HSE06, DD-PBE0, HISS, with the search for lower states, in our DFT code, 2 runs (168 atoms): 40 to 52 s each on one H200.", "HSE06 relaxation and single point, in our DFT code, 2 runs (168 atoms): 21 s each on one H200.", "r²SCAN force constants by finite differences, in our DFT code, 3 runs (168 atoms): 152 to 288 s each on 8 vCPUs (AMD EPYC, AMD EPYC 9755).", "the molecule O₂ in each method, in our DFT code (2 atoms): 43 s on one H200.", "the molecule H₂ in each method, in our DFT code (2 atoms): 44 s on one H200.", "single points in r²SCAN, HSE06, DD-PBE0, HISS, with the search for lower states, in our DFT code (168 atoms): 120 s on one H200.", "single points in HSE06, with the search for lower states, in our DFT code (168 atoms): 35 s on one H200."]}